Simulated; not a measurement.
{"formula": "SrCaZn2F8", "space_group": "I-4", "property": "electronic permittivity and Born charges", "method": {"name": "HSE06 perturbation theory, with the ions held, on the structure from r²SCAN", "program": "dft", "known_error": "In our tests of HSE06 on 19 crystals without moments, the electronic permittivity was typically 2% from the measured one, and at worst 35% too low."}, "notes": ["The indices and the reflectance, at normal incidence, hold well below the gap and above the vibrations, and the polarisability is by Clausius and Mossotti's relation. A single permittivity is a mean over directions, and the single index and the reflectance follow from the mean electronic permittivity. The principal indices are listed lowest first, and the birefringence is their spread.", "Tensors have x along a and y in the plane of a and b, and a Born tensor is that of the atom at its site's listed position, with a row for each direction of the field. An element's sites are numbered in the structure's order.", "The structure's stability wasn't tested in HSE06.", "The remaining notes are on the crystal's structure and ground state.", "The gap of a halide in r²SCAN is typically 25 to 35% too narrow, by our tests."], "values": {"electronic_permittivity": 2.16, "refractive_index": 1.47, "principal_refractive_indices": [1.466, 1.473, 1.473], "birefringence": 0.006, "reflectance_below_the_gap": 0.036, "electronic_polarisability_Å3_per_formula_unit": 10.8, "electronic_permittivity_tensor": [[2.17, 0, 0], [0, 2.17, 0], [0, 0, 2.15]], "born_charges_e": [{"site": "Sr", "mean": 2.44, "tensor": [[2.42, 0.02, 0], [-0.02, 2.42, 0], [0, 0, 2.48]]}, {"site": "Ca", "mean": 2.4, "tensor": [[2.38, 0.02, 0], [-0.02, 2.38, 0], [0, 0, 2.43]]}, {"site": "Zn1", "mean": 2.12, "tensor": [[2.16, -0.01, 0], [0.01, 2.16, 0], [0, 0, 2.05]]}, {"site": "Zn2", "mean": 2.12, "tensor": [[2.19, -0.03, 0], [0.03, 2.19, 0], [0, 0, 1.98]]}, {"site": "F1", "mean": -1.14, "tensor": [[-1.1, -0.21, -0.02], [-0.21, -1.19, 0.2], [-0.01, 0.21, -1.12]]}, {"site": "F2", "mean": -1.13, "tensor": [[-1.09, -0.21, 0.01], [-0.21, -1.19, -0.19], [0, -0.22, -1.12]]}]}, "structure": {"cell": {"a": 5.352, "c": 11.311}, "sites": [["Sr", "2a", 0, 0, 0], ["Ca", "2c", 0, 0.5, 0.25], ["Zn", "2b", 0, 0, 0.5], ["Zn", "2d", 0, 0.5, 0.75], ["F", "8g", 0.1619, 0.258, 0.4096], ["F", "8g", 0.1804, 0.756, 0.8332]], "relaxed_in": "r²SCAN", "starting_structure": "a calculated one from the Alexandria database"}, "ground_state": {"method": "r²SCAN", "program": "dft", "energy_above_hull_meV_per_atom": 20, "magnetic_order": "none"}, "run_times": {"this_property": ["HSE06 single point (12 atoms, 16 k-points): 16 s on 16 vCPUs (Intel Xeon).", "HSE06 DFPT permittivity and Born charges with their ground state (12 atoms, 16 k-points, further k-points of its own for the field's response): 47 s on 16 vCPUs (Intel Xeon).", "Together these used 17 vCPU-minutes."]}}